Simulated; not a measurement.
{"material": "amorphous Ge₄₀S₆₀", "nominal_atomic_percent": {"Ge": 40.0, "S": 60.0}, "how_its_cells_were_made": "A learned potential (a NEP) cooled 6 melts of about 100 atoms (starting temperature 1200 K) at 0.7 K/ps, under 0.3 GPa, and another, PET-MAD, annealed them. VASP, in r²SCAN+rVV10 without spin, then relaxed each glass's atoms and volume at 0 K. The melts were cooled under a load, which was chosen to bring six trial glasses near their measured densities. So fast a quench leaves more disorder than a real glass has, and the composition may really crystallise or unmix.", "cell": "Number 1 of 6. One cell's values scatter about the glass's.", "atoms_in_the_cell": {"Ge": 40, "S": 60}, "structure": {"method": "A learned potential's quench, last relaxed in r²SCAN+rVV10 by our DFT code.", "cubic_cell_side_angstrom": 13.653, "positions_angstrom": {"Ge": [[9.97, 4.94, 8.34], [2.8, 3.29, 5.62], [7.19, 7.64, 3.27], [4.38, 6.36, 10.6], [3.04, 10.77, 0.63], [6.84, 12.61, 4.42], [12.88, 6.62, 3.32], [10.71, 13.19, 5.1], [0.1, 1.39, 2.19], [0.55, 11.54, 11.81], [9.28, 4.63, 0.49], [6.8, 13.44, 12.65], [11.11, 7.87, 1.82], [8.3, 10.9, 11.32], [6.1, 12.2, 8.61], [4.97, 9.14, 6.63], [8.33, 7.28, 7.63], [7.19, 4.44, 3.29], [9.25, 7.09, 0.3], [8.6, 0.01, 1.5], [2.05, 13.0, 8.74], [1.41, 8.86, 2.82], [0.58, 9.2, 6.57], [4.42, 2.64, 3.86], [2.98, 3.86, 10.76], [9.7, 10.88, 3.44], [4.0, 0.14, 6.18], [8.92, 0.89, 10.64], [11.75, 2.94, 0.12], [3.78, 10.8, 10.74], [5.01, 9.43, 2.93], [5.25, 7.34, 13.6], [11.57, 8.76, 12.08], [0.53, 2.72, 4.84], [5.34, 4.57, 0.72], [11.15, 9.09, 8.77], [2.03, 5.85, 8.11], [1.02, 1.43, 12.59], [12.4, 7.04, 9.45], [11.06, 2.12, 6.43]], "S": [[11.64, 12.02, 3.46], [10.21, 6.41, 6.7], [3.06, 1.88, 11.69], [0.24, 0.56, 4.27], [9.85, 8.72, 3.64], [4.39, 13.03, 9.79], [9.0, 11.73, 5.48], [6.51, 7.28, 6.42], [7.38, 8.23, 0.82], [12.7, 3.6, 6.3], [11.69, 4.95, 9.72], [13.38, 7.56, 11.39], [0.05, 3.44, 12.84], [1.47, 10.92, 9.65], [2.86, 5.64, 12.13], [9.74, 7.5, 11.81], [8.85, 5.75, 3.64], [13.48, 0.13, 11.29], [9.46, 2.85, 7.78], [6.23, 13.52, 6.76], [13.34, 8.86, 4.28], [11.84, 0.94, 1.1], [2.84, 12.19, 12.53], [0.95, 6.96, 1.78], [8.19, 11.37, 1.95], [11.69, 0.04, 7.03], [2.83, 12.02, 6.69], [8.22, 12.46, 9.37], [6.75, 1.48, 11.25], [8.11, 5.71, 9.24], [3.99, 2.96, 1.72], [0.07, 6.88, 7.54], [9.98, 3.25, 12.46], [6.51, 2.89, 4.7], [11.15, 4.38, 1.71], [11.44, 10.44, 10.58], [1.09, 10.79, 1.72], [0.41, 3.54, 2.76], [6.14, 11.37, 12.21], [12.06, 10.01, 7.0], [4.92, 4.34, 9.78], [10.11, 1.58, 4.46], [9.09, 13.01, 12.64], [4.61, 11.48, 1.95], [3.45, 1.99, 7.32], [11.75, 9.62, 0.45], [1.67, 0.54, 0.91], [3.2, 7.5, 9.05], [5.46, 5.79, 2.84], [7.6, 3.35, 1.33], [6.34, 0.41, 1.01], [3.01, 5.45, 6.13], [3.13, 8.85, 4.18], [6.07, 10.47, 4.84], [1.34, 4.07, 9.22], [5.99, 7.59, 11.36], [3.31, 8.74, 13.52], [5.94, 10.02, 8.58], [8.94, 9.25, 8.48], [4.04, 0.41, 3.99]]}}, "density": {"method": "The volume that VASP's r²SCAN+rVV10 gave after the learned potential's quench.", "known_error": "It was about 4% under the measured density in 32 chalcogenide glasses and films.", "g_per_cm3": 3.15}, "thermal_conductivity": {"method": "Calculated by the harmonic theory of Allen and Feldman, in r²SCAN+rVV10 without spin, by our plane-wave PAW DFT code. That relaxed the cell's atoms again at its volume, to 0.003 eV/Å, and found its force constants by perturbation theory, at 300 eV and Γ. They were interpolated to 4×4×4 wavevectors, with the long-ranged forces of the Born charges. A mode's diffusivity sums its couplings to the others by the heat flux, and we gave that sum's delta function a Gaussian's standard deviation of 0.59 meV, which is four spacings of the lower half of the modes. The modes have Bose–Einstein statistics, and the structure is frozen at every temperature. Anharmonicity, the long free paths of sound waves, any electrons' heat and a film's interfaces are left out.", "known_error": "It usually reads low, and it failed its check on changes. For about 35 chalcogenide glasses and films at room temperature, it gave a median of about 0.75 of the measured value, and 0.6 to 1.15 for eight in ten. Most bulk selenides read about 0.7, as did Ge₂Sb₂Te₅, the best-measured film, while one laboratory's films and two Te-rich glasses mostly read high. It followed the changes among bulk Ge–Ga–Se glasses, but among like tellurides it did worse than assuming none. Other temperatures are unchecked, and many such glasses soften or crystallise below 600 K.", "at_300_k_w_per_m_k": 0.22, "along_x_y_and_z_at_300_k_w_per_m_k": [0.226, 0.198, 0.236], "by_temperature_w_per_m_k": {"100 K": 0.177, "150 K": 0.198, "200 K": 0.21, "250 K": 0.216, "300 K": 0.22, "400 K": 0.225, "500 K": 0.227, "600 K": 0.228}}, "dielectric_response": {"method": "Perturbation theory in r²SCAN+rVV10 by our DFT code, on one shifted k-point, with the ions' part from the harmonic modes at Γ. One soft mode can dominate that part in a cell.", "known_error": "These weren't checked against measurements, and defect levels in a quenched cell's gap can inflate them. In 99 chalcogenide cells the electronic constant was a median 6% above that of a method in VASP, and the static one 9%.", "electronic_dielectric_constant": 5.98, "static_dielectric_constant": 11.0, "mean_born_charges_e": {"Ge": 2.4, "S": -1.6}}, "run_times": ["r²SCAN+rVV10 relaxation, perturbation theory with a field and Allen–Feldman sums in our DFT code (100 atoms): 640 s on 16 vCPUs (AMD EPYC)."]}